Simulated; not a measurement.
{"formula": "C14H10CdN2O5", "space_group": "P2/c", "property": "band gap", "method": {"name": "HSE06, without phonons or spin–orbit coupling, but for the values that name the coupling", "program": "dft", "known_error": "In our tests on 150 semiconductors to which it gave 1 to 4 eV, HSE06 missed the measured gap by 0.3 eV on average, and was up to about 1 eV too narrow in ionic ones."}, "notes": ["Coordinates of k are in the reciprocal axes of the conventional cell."], "caution": "The crystal's structure or ground state is in some doubt; see the notes after the results.", "values": {"band_gap_eV": 2.86, "gap_type": "indirect", "valence_top_at": "zone-boundary point k = (0.5, 0, 0)", "conduction_bottom_at": "zone-boundary point k = (0.5, 0.5, 0)", "least_direct_gap_eV": 2.99, "least_direct_gap_at": "zone-boundary point k = (0.5, 0, 0)", "band_gap_with_spin_orbit_eV": 2.86}, "structure": {"cell": {"a": 14.823, "b": 6.337, "c": 6.66, "beta": 91.03}, "sites": [["N", "4g", 0.4957, 0.0985, 0.0053], ["H", "4g", 0.0379, 0.1013, 0.1717], ["H", "4g", 0.1847, 0.0426, 0.9674], ["H", "4g", 0.3044, 0.3752, 0.6641], ["H", "4g", 0.3373, 0.1129, 0.4283], ["H", "4g", 0.4567, 0.4707, 0.121], ["Cd", "2e", 0, 0.6566, 0.25], ["C", "4g", 0.1459, 0.4435, 0.0917], ["C", "4g", 0.2355, 0.3435, 0.0694], ["C", "4g", 0.2445, 0.1347, 1.0035], ["C", "4g", 0.3122, 0.4638, 0.1132], ["C", "4g", 0.3293, 0.0473, 0.9815], ["C", "4g", 0.397, 0.3779, 0.0895], ["C", "4g", 0.4062, 0.1692, 0.0252], ["O", "2e", 0, 0.0066, 0.25], ["O", "4g", 0.0736, 0.3342, 0.0684], ["O", "4g", 0.1421, 0.364, 0.6378]], "relaxed_in": "r²SCAN+rVV10", "starting_structure": "a measured one from the Crystallography Open Database"}, "ground_state": {"method": "r²SCAN+rVV10", "program": "dft", "energy_above_hull_meV_per_atom": 224, "band_gap_eV": 1.88, "magnetic_order": "none"}, "notes_on_the_results": {"notes": ["Spin–orbit coupling doesn't change the gap in r²SCAN on this structure, and so is taken not to change HSE06's.", "The remaining notes are on the crystal's structure and ground state.", "Its volume ends 6% smaller than in the measured structure from which it began."]}, "run_times": {"this_property": ["HSE06 single point with band energies (64 atoms, 18 k-points, bands at 6 k-points): 33 s on 32 vCPUs (AMD EPYC).", "r²SCAN single point, 2 runs (64 atoms): 10 s (18 k-points) and 13 s (60 k-points) on 16 vCPUs (AMD EPYC).", "r²SCAN single point with band energies, 2 runs (64 atoms, 18 k-points): 15 s (bands at 25 k-points) and 17 s (bands at 59 k-points) on 16 vCPUs (AMD EPYC).", "r²SCAN+SOC single point with band energies (64 atoms, 18 k-points, with a search for the band edges over many further k-points): 31 s on 16 vCPUs (AMD EPYC).", "Together these used 41 vCPU-minutes.", "Of these, the runs added for a study of the band edges with spin–orbit coupling (methods run: r²SCAN, r²SCAN+SOC) used 23 vCPU-minutes.", "A calculation may also rest on runs that weren't added for it."]}}